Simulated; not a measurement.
{"formula": "Y3Al5O12", "space_group": "Ia-3d", "property": "Seebeck coefficient against doping and temperature", "of": {"carriers": "electrons"}, "method": {"name": "Boltzmann equation at a constant relaxation time, on r²SCAN's bands with spin–orbit coupling", "program": "The DFT code and BoltzTraP2 26.3.1", "known_error": "In our only tests with gaps over 1 eV in r²SCAN, on three oxides and TiCoSb, whose gaps reach 2.2 eV, it fell short of all 14 measured coefficients, typically by a third."}, "notes": ["BoltzTraP2 interpolated the bands from 19 k-points that symmetry leaves distinct, and misses further points near the edges by about 4 meV.", "Each mass is that of one parabolic band with as many electrons and the same conductivity or Seebeck coefficient.", "While one sign of carrier conducts, the coefficient depends on how the relaxation time changes with energy, and not on its length. The second set of values has scattering in proportion to the density of states, which in doped crystals missed measurements by more, nearly always falling short, and sometimes had the wrong sign.", "The highest power factor is sought among the dopings of 10¹⁷ to 10²¹ per cm³ that give the coefficient the carriers' own sign, and leave the Fermi level within 0.5 eV of the gap.", "Doping only moves the Fermi level in the static crystal's bands, which is crude at 10²¹ per cm³. Phonon drag and polarons are left out, and whether the crystal can be so doped or so heated isn't calculated.", "The remaining notes are on the crystal's structure and ground state.", "The gap in r²SCAN is typically 20 to 30% too narrow, by our tests."], "structure": {"cell": {"a": 12.01}, "sites": [["Y", "24c", 0.125, 0, 0.25], ["Al", "16a", 0, 0, 0], ["Al", "24d", 0.375, 0, 0.25], ["O", "96h", 0.0307, 0.0504, 0.6489]], "relaxed_in": "r²SCAN", "starting_structure": "a measured one from the Crystallography Open Database"}, "values": {"net_doping_per_cm3": [1e+18, 1e+19, 1e+20, 1e+21], "seebeck_coefficient_microvolt_per_K": {"300 K": [-502, -306, -131, -29], "600 K": [-597, -400, -210, -52], "900 K": [-646, -448, -253, -73]}, "seebeck_coefficient_with_scattering_by_density_of_states_microvolt_per_K": {"300 K": [-451, -257, -91, 23], "600 K": [-542, -344, -159, 2], "900 K": [-592, -394, -201, -27]}, "conductivity_over_relaxation_time_1e18_per_ohm_m_s": {"300 K": [0.025, 0.25, 2.4, 21], "600 K": [0.024, 0.24, 2.3, 18], "900 K": [0.021, 0.21, 2.0, 15]}, "fermi_level_above_the_conduction_band_bottom_eV": {"300 K": [-0.09, -0.02, 0.06, 0.29], "600 K": [-0.23, -0.11, 0.03, 0.27], "900 K": [-0.4, -0.22, -0.03, 0.24]}, "conductivity_mass_in_electron_masses": {"300 K": [1.1, 1.1, 1.2, 1.3], "600 K": [1.2, 1.2, 1.2, 1.6], "900 K": [1.3, 1.3, 1.4, 1.9]}, "seebeck_mass_in_electron_masses": {"300 K": [1.1, 1.1, 1.1, 0.96], "600 K": [1.1, 1.1, 1.1, 0.87], "900 K": [1.1, 1.1, 1.1, 0.84]}, "highest_power_factor_over_relaxation_time_1e10_W_per_m_K2_s": {"300 K": 4.2, "600 K": 12, "900 K": 16}, "doping_at_that_power_factor_per_cm3": {"300 K": 1e+20, "600 K": 3e+20, "900 K": 3e+20}, "seebeck_coefficient_at_that_power_factor_microvolt_per_K": {"300 K": -118, "600 K": -144, "900 K": -173}, "gap_of_these_bands_eV": 5.09}, "ground_state": {"method": "r²SCAN", "program": "dft", "energy_above_hull_meV_per_atom": 0, "magnetic_order": "none"}, "notes_on_the_results": {"notes": ["The bands have a gap of 5.09 eV, against a gap of 5.10 eV without spin–orbit coupling.", "Within 0.3 eV of their bottom, the conduction bands have minima at Γ (one valley) and at Γ (one valley, 0.28 eV higher)."]}, "run_times": {"this_property": ["r²SCAN+SOC single point with band energies, 2 runs (80 atoms, 3×3×3 k-mesh): 17 min (bands at 8 k-points) and 17 min (bands at 31 k-points) on 16 vCPUs (AMD EPYC).", "BoltzTraP2, band interpolation and Boltzmann transport (80 atoms, 60 bands, 19 irreducible k-points): 8 s on 4 vCPUs (Intel Xeon).", "BoltzTraP2, band interpolation and search for valleys (80 atoms, 60 bands, 19 irreducible k-points): 2 s on 4 vCPUs (Intel Xeon).", "Together these used 8.9 vCPU-hours."]}}